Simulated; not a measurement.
{"formula": "Pd3Cu2Ga", "space_group": "Cmmm", "property": "orbital make-up of the electronic states", "method": {"name": "r²SCAN, with Löwdin's projections of the states", "program": "our DFT code", "known_error": "In our tests on 61 crystals, our DFT code and VASP agreed within 0.05 eV on a centre and 1 point on a share nine times in ten, but another choice of orbitals often changes a share by 10 to 60% of itself, and typically moves a centre by 0.1 eV, or by 0.3 for an early metal's d and 0.7 for a metal's p."}, "notes": ["Our DFT code projects the states on free atoms' orbitals, made orthogonal by Löwdin's method, and our own script averages over energy, so counts and shares are approximate.", "A shell's centre is the mean energy of the middle 80% of its filled states, over all its element's atoms, and its marks are the means around their 10% and 90% points. Its count includes its share of the bonds, so a formally empty shell has one too.", "Energies are from the Fermi level, and states are counted down to −12 eV, or −17 for Ga 4s and Ga 4p. A shell may have gaps between its marks, so its centre is a mean and needn't be a level. Weight in a distant band can pull a mark far out, and the centre too.", "Densities of states are of both spins, and are converged to about 5%, except beside narrow peaks and in dips. Those at the Fermi level are averaged over about 0.1 eV, so beside a steep edge they take in its tail.", "The rest of the states lies in shells that aren't named, such as most elements' outer s, or in no orbital, as between the atoms. Most metals' empty p shells aren't projected on, so their neighbours' counts and shares take in part of that weight."], "values": {"filled_shells": {"Pd 4d": {"electrons_per_atom": 9.4, "centre_eV": -3.27, "lower_mark_eV": -5.2, "upper_mark_eV": -1.3}, "Cu 3d": {"electrons_per_atom": 9.8, "centre_eV": -2.34, "lower_mark_eV": -4.1, "upper_mark_eV": -1.2}, "Ga 4s": {"electrons_per_atom": 1.1, "centre_eV": -7.4, "lower_mark_eV": -9.6, "upper_mark_eV": -2.0}, "Ga 4p": {"electrons_per_atom": 2.2, "centre_eV": -4.27, "lower_mark_eV": -7.2, "upper_mark_eV": -0.9}}, "states_at_the_fermi_level_per_eV_per_atom": 0.27, "mean_states_per_eV_per_atom_in_ranges_from_the_fermi_level": {"−1.5 to 0 eV": 0.94, "−0.3 to 0 eV": 0.24, "0 to 0.3 eV": 0.28, "0 to 1.5 eV": 0.3}, "shares_at_the_fermi_level_percent": {"Pd 4d": 34, "Ga 4p": 22, "Cu 3d": 16, "Ga 4s": 3, "the rest": 25}, "states_at_the_fermi_level_per_eV_per_atom_of_its_element": {"Pd 4d": 0.18, "Cu 3d": 0.13, "Ga 4s": 0.049, "Ga 4p": 0.35}}, "structure": {"cell": {"a": 4.103, "b": 12.336, "c": 6.418}, "sites": [["Pd", "4k", 0, 0, 0.2458], ["Pd", "8n", 0, 0.3314, 0.2567], ["Cu", "2b", 0.5, 0, 0], ["Cu", "2c", 0.5, 0, 0.5], ["Cu", "4i", 0, 0.1676, 0], ["Ga", "4j", 0, 0.1585, 0.5]], "relaxed_in": "r²SCAN", "starting_structure": "a calculated one from the Alexandria database"}, "ground_state": {"method": "r²SCAN", "program": "our DFT code", "energy_above_hull_meV_per_atom": 14, "magnetic_order": "none"}, "notes_on_the_results": {"notes": ["Within 1.5 eV of the Fermi level the density of states, per eV and atom and averaged over about 0.1 eV, is highest (2.36) at the lower end of that range. Within 1.5 eV of the Fermi level it is lowest (0.23) at −0.25 eV."]}, "run_times": {"this_property": ["Our DFT code, r²SCAN single point with density of states (12 atoms, 486 k-points, 2,890-point k-mesh for the density of states): 61 s on 16 vCPUs (AMD EPYC)."]}}